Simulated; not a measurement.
{"material": "amorphous Hf₆₂Al₃₈ oxide", "family": "amorphous high-κ oxides", "design": {"base": "Hf", "second": "Al", "second_percent": 38, "third": null, "third_percent": 0, "fourth": null, "fourth_percent": 0, "nitrogen": 0}, "nominal_atomic_percent": {"Al": 13.52, "Hf": 22.06, "O": 64.41}, "method": "One cell of this glass, which learned potentials quenched from the melt and DFT then relaxed. One cell's values scatter about the glass's. Springs kept the hot anions from pairing. So fast a quench leaves more disorder than a real glass has, and the composition may really crystallise or unmix. VASP then calculated the cells in r²SCAN+rVV10 at one k-point, without spin. A cell counts as relaxed if no force is over 0.15 eV/Å. A learned potential proposes how the ions follow a strain or a field, and directions in which it slides are pinned. That can leave one cell's modulus a fifth too high. The moduli are Voigt's averages, an upper bound. Neighbours are counted within 1.32 times the cation's usual distance to its three nearest anions, and their means are over the cations. The mean bond length averages each kind of bond's median. The formation energy is from the elements' crystals and molecules, whose runs had their own cutoff and k-meshes, with no correction. The electrons' responses are plain r²SCAN's. The spectrum is of independent electrons on a finer mesh, with the empty bands raised by HSE06's shift. Tauc's line is fitted where α is 30,000 to 200,000 per cm, and no gap is given where it ends well below the cells' lowest transitions. The index is at 633 nm, from ε∞ in a finite field, with that spectrum's dispersion.", "check_against_measurements": {"summary": "Against measurements on dense films and bulk glasses of oxides and oxynitrides, this method's mean error, and its root-mean-square error in a change, were: density 1% low and 5% (45 cases); Young's modulus 18% low and 21% (29 cases); index 1% high and 3% (34 cases); dielectric constant κ 3% low and 37% (76 cases); Tauc gap 13% low and 23% (31 cases, and 1 with no value). Over amorphous materials of all sorts, they were 1% high and 2% for 50 bond lengths, and 1% high and 13% for 53 coordination numbers. No formation energy or thermal conductivity was compared.", "properties": {"density": {"bar": "met", "least_change_taken_as_resolved": "12%"}, "Young's modulus": {"bar": "missed, with an error in a change of 21% (23% among films), against a bar of 11% and 64% for predicting no change", "least_change_taken_as_resolved": "26%"}, "refractive index": {"bar": "missed, with an error in a change of 4.1% among films, against a bar of 3.5% and 19% for predicting no change", "least_change_taken_as_resolved": "7%"}, "dielectric constant κ": {"bar": "missed, with an error in a change of 37% (45% among films), against a bar of 15% and 90% for predicting no change", "least_change_taken_as_resolved": "57%"}, "Tauc gap": {"bar": "missed, with an error in a change of 23%, against a bar of 9% and 39% for predicting no change", "least_change_taken_as_resolved": "26%"}, "mean bond length": {"bar": "missed, with an error in a change of 2.7% among films, against a bar of 2% and 22% for predicting no change", "least_change_taken_as_resolved": "4%"}, "mean coordination number": {"bar": "missed, with an error in a change of 13% (15% among films), against a bar of 10% and 69% for predicting no change", "least_change_taken_as_resolved": "17%"}}}, "atoms_in_the_cell": {"Al": 14, "Hf": 23, "O": 67}, "density_g_per_cm3": 7.592, "youngs_modulus_gpa": 136.882, "mean_coordination": 5.676, "mean_bond_length_angstrom": 2.015, "formation_energy_ev_per_atom": -3.532, "static_dielectric_constant": 18.213, "refractive_index": 1.97, "tauc_gap_ev": 5.616, "bulk_modulus_gpa": 110.889, "shear_modulus_gpa": 52.88, "electronic_dielectric_constant": 3.782, "hse06_gap_between_levels_at_gamma_ev": 5.656, "failures": [], "structure_from_the_learned_potential": {"cubic_cell_side_angstrom": 10.699, "positions_angstrom": {"Al": [[0.877, 7.287, 0.488], [10.617, 3.83, 9.328], [8.647, 10.18, 1.708], [4.573, 6.867, 7.583], [3.374, 2.712, 0.848], [10.647, 6.374, 8.28], [5.423, 2.987, 5.072], [9.675, 8.701, 9.714], [8.366, 3.47, 4.139], [6.366, 9.153, 8.868], [6.693, 0.989, 3.517], [1.877, 1.347, 8.683], [6.474, 8.898, 3.875], [5.934, 3.06, 9.727]], "Hf": [[3.082, 5.456, 10.428], [2.712, 7.29, 5.379], [0.055, 9.871, 6.791], [6.251, 5.96, 4.864], [0.947, 8.766, 3.179], [7.926, 4.0, 7.276], [0.799, 3.889, 1.807], [8.471, 7.232, 1.969], [4.028, 7.926, 2.242], [10.289, 5.739, 4.92], [4.681, 0.03, 10.683], [5.892, 5.038, 1.799], [2.806, 4.149, 7.478], [2.384, 8.993, 8.944], [2.938, 4.412, 4.085], [3.571, 0.327, 3.75], [0.866, 0.294, 0.796], [8.161, 0.719, 9.279], [0.254, 1.142, 4.144], [7.949, 0.612, 6.126], [4.686, 0.778, 7.336], [7.939, 7.701, 6.942], [8.593, 2.551, 1.253]], "O": [[10.0, 2.668, 2.876], [8.799, 8.831, 0.582], [2.915, 3.916, 2.092], [6.668, 10.252, 10.267], [7.513, 0.837, 1.994], [1.287, 5.496, 0.702], [6.731, 7.908, 5.303], [7.302, 5.84, 6.619], [3.941, 5.475, 8.474], [8.857, 9.396, 6.189], [3.075, 2.14, 7.668], [9.446, 3.993, 5.466], [9.722, 10.313, 8.683], [3.181, 7.933, 7.293], [3.236, 6.317, 3.682], [0.852, 10.028, 4.889], [1.151, 4.988, 8.532], [3.907, 3.63, 5.75], [7.915, 8.949, 2.863], [7.431, 5.907, 0.96], [8.048, 1.765, 4.41], [4.589, 6.333, 5.906], [6.342, 4.038, 8.392], [10.02, 3.713, 0.343], [2.063, 1.934, 4.132], [1.974, 10.49, 2.408], [0.872, 4.732, 3.632], [2.476, 0.315, 10.07], [1.715, 10.564, 7.715], [10.45, 7.396, 2.048], [9.476, 0.768, 0.41], [0.778, 7.44, 4.74], [1.96, 5.293, 5.929], [2.877, 3.499, 9.986], [5.146, 1.777, 3.784], [5.975, 7.042, 3.03], [6.818, 10.501, 7.732], [0.459, 2.249, 8.932], [2.309, 7.227, 9.889], [4.386, 6.207, 1.046], [7.523, 3.688, 2.532], [2.99, 8.794, 4.024], [1.517, 2.147, 1.074], [4.2, 8.906, 0.496], [8.308, 1.972, 7.719], [5.112, 4.517, 3.677], [4.12, 1.238, 1.44], [8.641, 6.092, 3.817], [10.052, 1.019, 5.932], [7.513, 2.432, 10.291], [0.687, 9.163, 10.506], [0.632, 8.197, 7.909], [4.454, 9.818, 8.702], [10.242, 6.978, 9.912], [2.085, 7.872, 1.76], [5.983, 7.69, 8.022], [6.026, 1.856, 6.349], [5.082, 9.651, 2.978], [8.12, 8.367, 8.815], [3.876, 0.117, 5.67], [9.372, 4.708, 8.447], [10.254, 10.404, 2.582], [6.755, 10.423, 4.725], [9.752, 6.639, 6.721], [5.089, 1.592, 9.311], [6.931, 3.956, 5.198], [5.149, 3.688, 0.494]]}}, "structure_relaxed_by_dft": {"cubic_cell_side_angstrom": 10.671, "positions_angstrom": {"Al": [[0.868, 7.234, 0.499], [10.584, 3.802, 9.309], [8.624, 10.168, 1.7], [4.579, 6.816, 7.557], [3.333, 2.696, 0.841], [10.637, 6.37, 8.267], [5.411, 2.973, 5.075], [9.677, 8.678, 9.676], [8.374, 3.455, 4.104], [6.353, 9.121, 8.856], [6.668, 0.987, 3.51], [1.889, 1.355, 8.682], [6.444, 8.862, 3.834], [5.891, 3.055, 9.677]], "Hf": [[3.082, 5.403, 10.413], [2.725, 7.308, 5.384], [0.105, 9.834, 6.798], [6.271, 5.938, 4.833], [0.933, 8.751, 3.174], [7.913, 3.97, 7.241], [0.785, 3.88, 1.827], [8.431, 7.225, 1.936], [3.988, 7.922, 2.204], [10.267, 5.737, 4.908], [4.687, 0.036, 0.026], [5.866, 5.034, 1.778], [2.791, 4.133, 7.456], [2.454, 8.957, 9.014], [2.96, 4.449, 4.07], [3.525, 0.349, 3.718], [0.86, 0.301, 0.78], [8.155, 0.709, 9.258], [0.194, 1.168, 4.169], [7.936, 0.579, 6.111], [4.664, 0.752, 7.316], [7.917, 7.679, 6.923], [8.545, 2.558, 1.24]], "O": [[9.927, 2.72, 2.897], [8.801, 8.824, 0.575], [2.917, 3.945, 2.062], [6.653, 10.203, 10.271], [7.482, 0.843, 1.985], [1.266, 5.453, 0.694], [6.72, 7.89, 5.279], [7.292, 5.813, 6.591], [3.93, 5.443, 8.458], [8.868, 9.36, 6.18], [3.062, 2.119, 7.616], [9.45, 3.975, 5.45], [9.737, 10.292, 8.67], [3.19, 7.904, 7.313], [3.258, 6.349, 3.665], [0.874, 10.045, 4.868], [1.136, 4.954, 8.489], [3.904, 3.636, 5.735], [7.905, 8.939, 2.85], [7.411, 5.88, 0.928], [8.059, 1.738, 4.396], [4.592, 6.323, 5.875], [6.297, 4.002, 8.322], [9.987, 3.698, 0.352], [2.024, 1.933, 4.085], [1.989, 10.423, 2.351], [0.889, 4.754, 3.631], [2.497, 0.356, 10.074], [1.757, 10.511, 7.75], [10.406, 7.367, 2.066], [9.442, 0.783, 0.421], [0.778, 7.453, 4.759], [1.978, 5.312, 5.907], [2.83, 3.446, 9.927], [5.129, 1.776, 3.785], [5.981, 7.048, 3.0], [6.808, 10.466, 7.722], [0.433, 2.2, 8.946], [2.279, 7.146, 9.858], [4.381, 6.234, 1.027], [7.46, 3.675, 2.522], [2.994, 8.798, 4.001], [1.512, 2.146, 1.109], [3.992, 8.897, 0.393], [8.288, 1.949, 7.693], [5.11, 4.524, 3.662], [4.12, 1.265, 1.468], [8.597, 6.055, 3.8], [10.04, 1.015, 5.977], [7.462, 2.425, 10.255], [0.718, 9.129, 10.496], [0.63, 8.159, 7.912], [4.48, 9.784, 8.693], [10.208, 6.948, 9.904], [2.053, 7.807, 1.777], [5.981, 7.654, 8.006], [6.009, 1.825, 6.333], [5.076, 9.637, 2.876], [8.113, 8.37, 8.79], [3.858, 0.119, 5.639], [9.33, 4.671, 8.441], [10.227, 10.415, 2.589], [6.718, 10.381, 4.705], [9.731, 6.604, 6.71], [5.046, 1.573, 9.309], [6.933, 3.919, 5.177], [5.086, 3.73, 0.443]]}}, "run_times": ["melt and quench on the learned potential PET-MAD-S 1.6 (with VASP's single points, to correct its pressure), 4 runs (101 to 104 atoms): 3,769 to 8,519 s each on 4 vCPUs (AMD EPYC, Intel Xeon).", "r²SCAN+rVV10 relaxation in VASP, 6 runs (101 to 104 atoms): 342 to 562 s each on 16 vCPUs (AMD EPYC, Intel Xeon).", "r²SCAN response to a field in VASP, 4 runs (101 to 104 atoms): 656 to 1,629 s each on 16 vCPUs (AMD EPYC, Intel Xeon).", "r²SCAN+rVV10 force constants in VASP, 4 runs (101 to 104 atoms): 468 to 982 s each on 16 vCPUs (AMD EPYC, Intel Xeon).", "r²SCAN+rVV10 elastic constants in VASP, 6 runs (101 to 104 atoms): 790 to 1,553 s each on 16 vCPUs (AMD EPYC, Intel Xeon).", "HSE06 levels in VASP, 4 runs (101 to 104 atoms): 134 to 232 s each on 16 vCPUs (AMD EPYC, Intel Xeon).", "r²SCAN optical spectrum in VASP, 4 runs (101 to 104 atoms): 490 to 878 s each on 16 vCPUs (AMD EPYC, Intel Xeon).", "melt and quench on the learned potential PET-MAD-S 1.6, 2 runs (104 atoms): 3,423 to 3,674 s each on 4 vCPUs (Intel Xeon)."]}